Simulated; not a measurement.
{"formula": "LaRhPtP2", "space_group": "P4/nmm", "property": "magnetic ground state among collinear orders", "method": {"name": "r²SCAN", "program": "dft", "known_error": "On metals with no moment on V to Ni or in an f shell in our tests, it told rightly whether a magnet has a net moment or is an antiferromagnet in 4 of 7, gave moments to 7 of 18 that have no magnetic order, and made weak magnets' moments several times too large. Its competing phases and elements may have used any of our builds. Put on one zero, their energies agreed within 0.13 meV per atom in nine of ten, but about one magnetic run in fifty ended in another state."}, "notes": ["The moments are spins alone, and a site's is that within a sphere whose radius is about 0.4 of its atom's shortest bond.", "The values with spin–orbit coupling rest on a further run, with no atom moved and the spins started along c. All the others leave it out.", "The magnetic orders were compared without spin–orbit coupling, which is strong on Rh, and can change which is lowest.", "r²SCAN can give a metal moments that are too large, or that the real one lacks, and can choose the wrong order."], "caution": "Some of these results are doubtful; see the notes after them.", "values": {"magnetic_order": "antiferromagnetic", "kind_of_order_is_decided_in_this_method": false, "net_moment_μB_per_formula_unit": 0.0, "site_moments_μB": {"Rh": [0.38, -0.38]}, "with_spin_orbit": {"sizes_of_spin_moments_μB": {"Rh": 0.39}}, "without_it_on_the_same_k_points": {"sizes_of_spin_moments_μB": {"Rh": 0.38}}, "list_of_orders": [{"order": "the ground state's order (spins opposed in none of the Rh–Rh pairs at 3.01 Å and all at 9.66 Å)", "energy_meV_per_magnetic_atom": -1.2}, {"order": "parallel spins", "energy_meV_per_magnetic_atom": 0}, {"order": "spins opposed in half of the Rh–Rh pairs at 3.01 Å and none at 9.66 Å (0.2 μB on Rh)", "energy_meV_per_magnetic_atom": 18.9}, {"order": "spins opposed in 1/4 of the Rh–Rh pairs at 3.01 Å and none at 9.66 Å (0.2 μB on Rh)", "energy_meV_per_magnetic_atom": 19.0}]}, "structure": {"origin_choice": 2, "cell": {"a": 4.262, "c": 9.66}, "sites": [["La", "2c", 0.25, 0.25, 0.2512], ["Rh", "2a", 0.75, 0.25, 0], ["Pt", "2c", 0.25, 0.25, 0.6155], ["P", "2b", 0.75, 0.25, 0.5], ["P", "2c", 0.25, 0.25, 0.8707]], "relaxed_in": "r²SCAN", "starting_structure": "a calculated one from the Open Quantum Materials Database"}, "ground_state": {"method": "r²SCAN", "program": "dft", "energy_above_hull_meV_per_atom": 71}, "notes_on_the_results": {"notes": ["By their coarse meshes of k-points, the list's energies can be several meV off.", "The magnetic order is undecided, since the lowest states are too close to rank with confidence. One of them has a net moment of 0.4 μB per formula unit, and the values are for another. Spins are parallel out to 9.53 Å, and opposed in all of the Rh–Rh pairs at 9.66 Å and in all at 10.12 Å. The spins form alternating (001) layers, 9.7 Å apart.", "This is the lowest state found from ten collinear starts. The list's distances and energies, per Rh, are from rougher runs with fewer k-points, on the structure relaxed from parallel spins. With the full k-points, and relaxed only where that promised a gain, this state lies 1.4 meV per Rh below parallel spins. Relaxing this order promised next to no gain, so its structure is the one to which the parallel start relaxed. The list leaves out further states, from +19.0 up."]}}